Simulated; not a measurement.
{"subject": "Diffusion of Ge's own atoms, at charge 0, along the Σ3 (111)[1-10] symmetric tilt boundary of Ge (diamond)", "series": ["Diffusion of the host's own atoms along grain boundaries of Ge (diamond), in which the boundary changes"], "method": "Plane-wave PAW r²SCAN, at a cutoff of 360 eV, with no spin–orbit coupling, zero-point energy, tunnelling or entropy. The periodic cell has 168 sites and one defect, 10.6 Å from its images. Its size is fixed, as are the atoms at its second boundary, 19.7 Å away. The perfect crystal's cell has 216 sites, and meshes that are about as dense. A learned potential proposed the defect's forms and the hops between them, some of several atoms at once, within about 4.5 Å of the boundary. An optimiser of ours then relaxed on r²SCAN's forces the forms that might be lowest, and the forms and saddles of the lowest routes, aiming at 0.03 eV/Å, on 6 k-points and with a Gaussian smearing of 0.01 eV. Those runs had no spin. Hops in which atoms pass from site to site in a ring round the cell were left out. Each relaxed hop was traced from end to end, in steps that move no atom by more than about 0.7 Å, so a short one may have no points but its ends and its top. No frequencies were calculated. Each energy is a single point on 6 k-points, with a search for lower electronic states, extrapolated from a smearing of 0.01 eV. In the hybrids that search is the program's lighter one. The other methods are such single points on r²SCAN's deciding structures, on 6 k-points, scaled to their own volume of Ge: HSE06 (300 eV, lengths × 1.0015), DD-PBE0 (300 eV, lengths × 1.0113) and PBEsol (300 eV, lengths × 0.9995). Lengths, charges and moments are r²SCAN's. DD-PBE0 is a dielectric-dependent hybrid, whose share of exact exchange, 0.057, is one over r²SCAN's electronic permittivity of the host. Levels are means over the k-points, counted from the perfect crystal's valence edge. One with little share near the defect is the host's. A route is a chain of hops that carries the defect on without end, at least partly along the named direction, and its migration barrier is its highest point over that defect's lowest form. An activation energy adds the cost of forming that defect, with the host's atoms taken from or given to the perfect crystal.", "known_errors": "In random cases with a gap, a second search, twice as hard and on another potential, changed the easiest direction's value by 0.14 eV on average (10% of the mean value), and by over 0.1 eV in 2 of 12, and the other direction's by 0.05 eV on average (3% of the mean value), and by over 0.1 eV in 1 of 10. In tests, mostly of metals' grain boundaries, a new search in a cell of about twice the area changed the easiest direction's value by 0.15 eV on average (8% of the mean value), and by over 0.1 eV in 7 of 12, and the other direction's by 0.13 eV on average (6% of the mean value), and by over 0.1 eV in 3 of 11. One ordered boundary or interface at 0 K isn't a real one, which is more disordered and has many routes.", "lab_check": "Too few measurements could be compared to pass or fail our migration barriers in semiconductors. The mean error of r²SCAN was 1.39 eV for 5 activation energies of guests in polycrystalline Si, two of them of one guest (51% of their size, with 4 of ours too low). A dopant's measured one includes the cost of forming the defect that carries it, which a migration barrier doesn't. Counted instead from the dopant on its site, as we did only afterwards, As's two values are 30 and 33% too low.", "clean_boundary": {"method": "r²SCAN", "crystal": "diamond", "sigma": 3, "disorientation_deg": 60.0, "energy_J_m2": 0.034, "excess_volume_A": 0.01, "roomiest_hole_radius_A": 2.63, "roomiest_hole_radius_in_the_bulk_A": 2.46, "repeat_in_coincidence_cells": 1, "found_by": "A search of 1,536 trials on interatomic potentials, ranked by the learned PET-MAD, varied the grains' slide, the boundary's number of atoms and its repeat, at the crystal's composition. r²SCAN relaxed the lowest candidates, and this is the lowest of those that ended soundly, or the simplest that ties with it."}, "gap_of_the_perfect_crystal_eV": {"r²SCAN": 0.35, "HSE06": 0.7, "DD-PBE0": 0.0, "PBEsol": 0.0}, "doubts": ["Some of these results are doubtful; see the notes after them."], "in_the_perfect_crystal": [{"defect": "the Ge vacancy", "searched": {"PET-MAD": {"starts": 5, "forms": 1, "paths": 2}, "r²SCAN": {"forms": 1, "paths": 1}}, "forms": [{"form": "A", "emptiest_Ge_site_before_it_was_emptied": {"neighbours_A": {"Ge": [2.46, 2.46, 2.46, 2.46]}, "next_atom_beyond_those_A": 4.01, "Voronoi_volume_A3": 22.9}, "nearest_atom_to_that_site_now_A": 2.1, "levels": {"r²SCAN": {"highest_filled": {"eV": -0.19, "share_near_the_defect": 0.25}, "lowest_empty": {"eV": 0.02, "share_near_the_defect": 0.22}}, "HSE06": {"highest_filled": {"eV": -0.1, "share_near_the_defect": 0.24}, "lowest_empty": {"eV": 0.15, "share_near_the_defect": 0.26}}}, "over_the_lowest_form_eV": {"r²SCAN": 0.0}}], "formation_energy_eV": {"r²SCAN": 3.02, "HSE06": 3.46, "DD-PBE0": 2.68, "PBEsol": 2.36}, "main_hops": [{"hop": 1, "between_forms": ["A", "A"], "atoms_that_move_A": [["Ge", 1.75]], "Ge_at_the_top": {"neighbours_A": {"Ge": [2.8, 2.8, 2.81, 2.81, 2.82, 2.82]}, "next_atom_beyond_those_A": 4.17, "Voronoi_volume_A3": 22.7, "Bader_charge_e": 0.14}, "levels": {"r²SCAN": {"highest_filled": {"eV": -0.18, "share_near_the_defect": 0.27}, "lowest_empty": {"eV": -0.04, "share_near_the_defect": 0.24}}, "HSE06": {"highest_filled": {"eV": 0.01, "share_near_the_defect": 0.32}, "lowest_empty": {"eV": 0.15, "share_near_the_defect": 0.29}, "cell_moment_muB": 1.49}}, "top_over_its_two_ends_eV": {"r²SCAN": [0.19, 0.19]}, "top_over_the_lowest_form_eV": {"r²SCAN": 0.19}}], "lowest_route_in_any_direction": {"hops_in_a_repeat": 2, "repeat_A": 4.02, "highest_hop": 1, "migration_barrier_eV": {"r²SCAN": 0.19, "HSE06": 0.2, "DD-PBE0": 0.18, "PBEsol": 0.09}}}, {"defect": "the Ge interstitial", "searched": {"PET-MAD": {"starts": 72, "forms": 5, "paths": 291}, "r²SCAN": {"forms": 2, "paths": 1, "further_tops_looked_at": 6}}, "forms": [{"form": "A", "Ge_atom_farthest_off_a_site": {"neighbours_A": {"Ge": [2.44, 2.56, 2.63, 2.63, 3.0, 3.02, 3.02]}, "next_atom_beyond_those_A": 3.47, "Voronoi_volume_A3": 20.9, "from_the_nearest_Ge_site_A": 1.51, "Bader_charge_e": 0.0}, "host_atoms_well_off_their_sites": 2, "levels": {"r²SCAN": {"highest_filled": {"eV": -0.19, "share_near_the_defect": 0.11}, "lowest_empty": {"eV": 0.7, "share_near_the_defect": 0.27}}, "HSE06": {"highest_filled": {"eV": -0.17, "share_near_the_defect": 0.14}, "lowest_empty": {"eV": 1.0, "share_near_the_defect": 0.26}}}, "over_the_lowest_form_eV": {"r²SCAN": 0.0}}, {"form": "B", "Ge_atom_farthest_off_a_site": {"neighbours_A": {"Ge": [2.59, 2.59, 2.59, 2.59, 2.92, 2.92, 2.92, 2.92, 2.93, 2.94]}, "next_atom_beyond_those_A": 4.74, "Voronoi_volume_A3": 18.4, "from_the_nearest_Ge_site_A": 2.45, "Bader_charge_e": 0.25}, "host_atoms_well_off_their_sites": 1, "levels": {"r²SCAN": {"highest_filled": {"eV": 0.7, "share_near_the_defect": 0.2}, "lowest_empty": {"eV": 0.79, "share_near_the_defect": 0.19}}}, "over_the_lowest_form_eV": {"r²SCAN": 0.67}}], "formation_energy_eV": {"r²SCAN": 3.86, "HSE06": 3.77, "DD-PBE0": 3.21, "PBEsol": 2.99}, "main_hops": [{"hop": 1, "between_forms": ["A", "A"], "atoms_that_move_A": [["Ge", 1.88], ["Ge", 1.37], ["Ge", 1.37]], "Ge_at_the_top": {"neighbours_A": {"Ge": [2.35, 2.35, 2.61, 2.62, 2.89, 2.9]}, "next_atom_beyond_those_A": 3.7, "Voronoi_volume_A3": 20.6, "Bader_charge_e": -0.1}, "levels": {"r²SCAN": {"highest_filled": {"eV": -0.08, "share_near_the_defect": 0.51}, "lowest_empty": {"eV": 0.65, "share_near_the_defect": 0.36}}, "HSE06": {"highest_filled": {"eV": -0.05, "share_near_the_defect": 0.53}, "lowest_empty": {"eV": 0.95, "share_near_the_defect": 0.35}}}, "top_over_its_two_ends_eV": {"r²SCAN": [0.62, 0.62]}, "top_over_the_lowest_form_eV": {"r²SCAN": 0.62}}], "lowest_route_in_any_direction": {"hops_in_a_repeat": 4, "repeat_A": 4.02, "highest_hop": 1, "migration_barrier_eV": {"r²SCAN": 0.62, "HSE06": 0.74, "DD-PBE0": 0.72, "PBEsol": 0.75}}}], "at_the_boundary": [{"defect": "the Ge vacancy", "searched": {"PET-MAD": {"starts": 10, "forms": 2, "paths": 2}, "r²SCAN": {"forms": 2, "paths": 1}}, "forms": [{"form": "A", "emptiest_Ge_site_before_it_was_emptied": {"height_A": 2.06, "neighbours_A": {"Ge": [2.45, 2.46, 2.46, 2.46]}, "next_atom_beyond_those_A": 4.01, "Voronoi_volume_A3": 22.6}, "nearest_atom_to_that_site_now_A": 2.06, "levels": {"r²SCAN": {"highest_filled": {"eV": 0.06, "share_near_the_defect": 0.26}, "lowest_empty": {"eV": 0.29, "share_near_the_defect": 0.3}}, "HSE06": {"highest_filled": {"eV": 0.21, "share_near_the_defect": 0.29}, "lowest_empty": {"eV": 0.45, "share_near_the_defect": 0.32}}}, "over_the_lowest_form_eV": {"r²SCAN": 0.0}}, {"form": "B", "emptiest_Ge_site_before_it_was_emptied": {"height_A": 1.24, "neighbours_A": {"Ge": [2.46, 2.46, 2.46, 2.48]}, "next_atom_beyond_those_A": 4.01, "Voronoi_volume_A3": 23.2}, "nearest_atom_to_that_site_now_A": 2.1, "levels": {"r²SCAN": {"highest_filled": {"eV": 0.01, "share_near_the_defect": 0.24}, "lowest_empty": {"eV": 0.12, "share_near_the_defect": 0.27}, "cell_moment_muB": 0.33}, "HSE06": {"highest_filled": {"eV": 0.1, "share_near_the_defect": 0.28}, "lowest_empty": {"eV": 0.29, "share_near_the_defect": 0.31}, "cell_moment_muB": 0.33}}, "over_the_lowest_form_eV": {"r²SCAN": 0.01}}], "formation_energy_eV": {"r²SCAN": 2.92, "HSE06": 3.29, "DD-PBE0": 2.59, "PBEsol": 2.31}, "main_hops": [{"hop": 1, "between_forms": ["A", "B"], "atoms_that_move_A": [["Ge", 1.75]], "Ge_at_the_top": {"height_A": 1.66, "neighbours_A": {"Ge": [2.8, 2.83, 2.83, 2.84, 2.85, 2.85]}, "next_atom_beyond_those_A": 3.94, "Voronoi_volume_A3": 23.2, "Bader_charge_e": 0.09, "moment_muB": 0.0}, "levels": {"r²SCAN": {"highest_filled": {"eV": 0.0, "share_near_the_defect": 0.29}, "lowest_empty": {"eV": 0.06, "share_near_the_defect": 0.3}, "cell_moment_muB": 0.33}, "HSE06": {"highest_filled": {"eV": 0.11, "share_near_the_defect": 0.34}, "lowest_empty": {"eV": 0.2, "share_near_the_defect": 0.34}, "cell_moment_muB": 0.33}}, "top_over_its_two_ends_eV": {"r²SCAN": [0.16, 0.15]}, "top_over_the_lowest_form_eV": {"r²SCAN": 0.16}}], "lowest_route_along_[1-10]": {"hops_in_a_repeat": 2, "repeat_A": {"[1-10]": 2.01, "[11-2]": 3.48}, "highest_hop": 1, "migration_barrier_eV": {"r²SCAN": 0.16, "HSE06": 0.16, "DD-PBE0": 0.15, "PBEsol": 0.08}}, "lowest_route_along_[11-2]": {"hops_in_a_repeat": 2, "repeat_A": {"[1-10]": 2.01, "[11-2]": 3.48}, "highest_hop": 1, "migration_barrier_eV": {"r²SCAN": 0.16, "HSE06": 0.16, "DD-PBE0": 0.15, "PBEsol": 0.08}}}, {"defect": "the Ge interstitial", "searched": {"PET-MAD": {"starts": 92, "forms": 8, "paths": 922}, "r²SCAN": {"forms": 7, "paths": 4, "further_tops_looked_at": 46}}, "forms": [{"form": "A", "Ge_atom_farthest_off_a_site": {"height_A": 0.67, "neighbours_A": {"Ge": [2.44, 2.57, 2.61, 2.63]}, "next_atom_beyond_those_A": 2.98, "Voronoi_volume_A3": 20.6, "from_the_nearest_Ge_site_A": 1.58, "Bader_charge_e": 0.03}, "host_atoms_well_off_their_sites": 2, "levels": {"r²SCAN": {"highest_filled": {"eV": -0.29, "share_near_the_defect": 0.16}, "lowest_empty": {"eV": 0.72, "share_near_the_defect": 0.15}}, "HSE06": {"highest_filled": {"eV": -0.27, "share_near_the_defect": 0.21}, "lowest_empty": {"eV": 1.01, "share_near_the_defect": 0.15}}}, "over_the_lowest_form_eV": {"r²SCAN": 0.0}}, {"form": "B", "Ge_atom_farthest_off_a_site": {"height_A": 0.01, "neighbours_A": {"Ge": [2.36, 2.36]}, "next_atom_beyond_those_A": 3.09, "Voronoi_volume_A3": 21.2, "from_the_nearest_Ge_site_A": 1.85, "Bader_charge_e": 0.06}, "host_atoms_well_off_their_sites": 1, "levels": {"r²SCAN": {"highest_filled": {"eV": -0.01, "share_near_the_defect": 0.54}, "lowest_empty": {"eV": 0.71, "share_near_the_defect": 0.32}}}, "over_the_lowest_form_eV": {"r²SCAN": 0.45}}, {"form": "C", "Ge_atom_farthest_off_a_site": {"height_A": 2.52, "neighbours_A": {"Ge": [2.44, 2.57, 2.62, 2.63, 2.98, 3.0, 3.01]}, "next_atom_beyond_those_A": 3.44, "Voronoi_volume_A3": 20.8, "from_the_nearest_Ge_site_A": 1.52, "Bader_charge_e": 0.0}, "host_atoms_well_off_their_sites": 2, "levels": {"r²SCAN": {"highest_filled": {"eV": -0.18, "share_near_the_defect": 0.35}, "lowest_empty": {"eV": 0.65, "share_near_the_defect": 0.22}}}, "over_the_lowest_form_eV": {"r²SCAN": 0.68}}, {"form": "D", "Ge_atom_farthest_off_a_site": {"height_A": 0.0, "neighbours_A": {"Ge": [2.7, 2.7, 2.71, 2.71, 2.72, 2.72, 3.11, 3.11, 3.12, 3.12, 3.13, 3.13]}, "next_atom_beyond_those_A": 4.79, "Voronoi_volume_A3": 18.4, "from_the_nearest_Ge_site_A": 2.6, "Bader_charge_e": 0.18, "moment_muB": 0.08}, "host_atoms_well_off_their_sites": 1, "levels": {"r²SCAN": {"highest_filled": {"eV": 0.68, "share_near_the_defect": 0.34}, "lowest_empty": {"eV": 0.75, "share_near_the_defect": 0.25}, "cell_moment_muB": 0.33}}, "over_the_lowest_form_eV": {"r²SCAN": 0.71}}, {"form": "E", "Ge_atom_farthest_off_a_site": {"height_A": 2.13, "neighbours_A": {"Ge": [2.51, 2.52, 2.52, 2.58, 2.59, 2.59]}, "next_atom_beyond_those_A": 3.07, "Voronoi_volume_A3": 18.5, "from_the_nearest_Ge_site_A": 2.31, "Bader_charge_e": -0.05}, "host_atoms_well_off_their_sites": 1, "levels": {"r²SCAN": {"highest_filled": {"eV": 0.21, "share_near_the_defect": 0.45}, "lowest_empty": {"eV": 0.68, "share_near_the_defect": 0.19}}}, "over_the_lowest_form_eV": {"r²SCAN": 1.01}}, {"form": "F", "Ge_atom_farthest_off_a_site": {"height_A": 3.63, "neighbours_A": {"Ge": [2.56, 2.58, 2.59, 2.59, 2.91, 2.91, 2.92, 2.93, 2.93, 2.95]}, "next_atom_beyond_those_A": 4.71, "Voronoi_volume_A3": 18.4, "from_the_nearest_Ge_site_A": 2.39, "Bader_charge_e": 0.22}, "host_atoms_well_off_their_sites": 1, "levels": {"r²SCAN": {"highest_filled": {"eV": 0.67, "share_near_the_defect": 0.28}, "lowest_empty": {"eV": 0.74, "share_near_the_defect": 0.21}}}, "over_the_lowest_form_eV": {"r²SCAN": 1.27}}], "formation_energy_eV": {"r²SCAN": 3.22, "HSE06": 3.13, "DD-PBE0": 2.63, "PBEsol": 2.39}, "main_hops": [{"hop": 1, "between_forms": ["D", "A"], "atoms_that_move_A": [["Ge", 1.55], ["Ge", 1.1]], "Ge_at_the_top": {"height_A": 1.28, "neighbours_A": {"Ge": [2.44, 2.49, 2.54, 2.55, 2.66]}, "next_atom_beyond_those_A": 3.88, "Voronoi_volume_A3": 21.9, "Bader_charge_e": -0.04}, "levels": {"r²SCAN": {"highest_filled": {"eV": 0.66, "share_near_the_defect": 0.36}, "lowest_empty": {"eV": 0.75, "share_near_the_defect": 0.18}}, "HSE06": {"highest_filled": {"eV": 0.97, "share_near_the_defect": 0.36}, "lowest_empty": {"eV": 1.05, "share_near_the_defect": 0.18}, "cell_moment_muB": 0.31}}, "top_over_its_two_ends_eV": {"r²SCAN": [0.08, 0.8]}, "top_over_the_lowest_form_eV": {"r²SCAN": 0.8}}, {"hop": 2, "between_forms": ["D", "A"], "atoms_that_move_A": [["Ge", 1.5], ["Ge", 1.09]], "Ge_at_the_top": {"height_A": 1.26, "neighbours_A": {"Ge": [2.43, 2.47, 2.53, 2.6, 2.66]}, "next_atom_beyond_those_A": 3.75, "Voronoi_volume_A3": 22.0, "Bader_charge_e": -0.08}, "levels": {"r²SCAN": {"highest_filled": {"eV": 0.68, "share_near_the_defect": 0.34}, "lowest_empty": {"eV": 0.76, "share_near_the_defect": 0.22}}, "HSE06": {"highest_filled": {"eV": 0.98, "share_near_the_defect": 0.34}, "lowest_empty": {"eV": 0.99, "share_near_the_defect": 0.33}, "cell_moment_muB": 0.23}}, "top_over_its_two_ends_eV": {"r²SCAN": [0.08, 0.8]}, "top_over_the_lowest_form_eV": {"r²SCAN": 0.8}}], "lowest_route_along_[1-10]": {"hops_in_a_repeat": 2, "repeat_A": {"[1-10]": 2.01, "[11-2]": 3.48}, "highest_hop": 2, "migration_barrier_eV": {"r²SCAN": 0.8, "HSE06": 0.95, "DD-PBE0": 0.67, "PBEsol": 0.55}}, "lowest_route_along_[11-2]": {"hops_in_a_repeat": 2, "repeat_A": {"[1-10]": 2.01, "[11-2]": 3.48}, "highest_hop": 2, "migration_barrier_eV": {"r²SCAN": 0.8, "HSE06": 0.95, "DD-PBE0": 0.67, "PBEsol": 0.55}}}], "result": {"in the perfect crystal": {"carried_in_r²SCAN_by": "the Ge vacancy", "activation_energy_eV": {"r²SCAN": 3.21, "HSE06": 3.66, "DD-PBE0": 2.86, "PBEsol": 2.45}}, "along [1-10]": {"carried_in_r²SCAN_by": "the Ge vacancy", "activation_energy_eV": {"r²SCAN": 3.08, "HSE06": 3.44, "DD-PBE0": 2.73, "PBEsol": 2.38}}, "along [11-2]": {"carried_in_r²SCAN_by": "the Ge vacancy", "activation_energy_eV": {"r²SCAN": 3.08, "HSE06": 3.44, "DD-PBE0": 2.73, "PBEsol": 2.38}}, "easiest_direction_less_the_perfect_crystal_eV": {"r²SCAN": -0.13, "HSE06": -0.22, "DD-PBE0": -0.13, "PBEsol": -0.07}, "agreement": "The methods agree on the sign. In r²SCAN, HSE06, DD-PBE0 and PBEsol the activation energy is lower along the boundary. They span 0.15 eV, or 68% of the largest.", "log10_rates": {"about": "The common logarithm of (kT/h) exp(−E/kT), per second, with that activation energy as E. The prefactor is assumed, and entropies and correlation are left out, so it may be off by a few powers of ten.", "at_400_C": {"easiest direction": {"r²SCAN": -9.9, "HSE06": -12.6, "DD-PBE0": -7.3, "PBEsol": -4.7, "spread": 7.9}, "perfect crystal": {"r²SCAN": -10.9, "HSE06": -14.3, "DD-PBE0": -8.3, "PBEsol": -5.2, "spread": 9.1}}, "at_800_C": {"easiest direction": {"r²SCAN": -1.1, "HSE06": -2.8, "DD-PBE0": 0.5, "PBEsol": 2.2, "spread": 5.0}, "perfect crystal": {"r²SCAN": -1.7, "HSE06": -3.8, "DD-PBE0": -0.1, "PBEsol": 1.8, "spread": 5.6}}}}, "structures": {"of": "the Ge vacancy, at the boundary, relaxed in r²SCAN", "cell_A": [[10.035, -3.4762, 0.0], [8.028, 6.9525, 0.0], [0.0, 0.0, 39.3496]], "boundary_at_z_A": 19.67, "symbols": "Ge Ge Ge Ge Ge Ge Ge Ge Ge Ge Ge Ge Ge Ge Ge Ge Ge Ge Ge Ge Ge Ge Ge Ge Ge Ge Ge Ge Ge Ge Ge Ge Ge Ge Ge Ge Ge Ge Ge Ge Ge Ge Ge Ge Ge Ge Ge Ge Ge Ge Ge Ge Ge Ge Ge Ge Ge Ge Ge Ge Ge Ge Ge Ge Ge Ge Ge Ge Ge Ge Ge Ge Ge Ge Ge Ge Ge Ge Ge Ge Ge Ge Ge Ge Ge Ge Ge Ge Ge Ge Ge Ge Ge Ge Ge Ge Ge Ge Ge Ge Ge Ge Ge Ge Ge Ge Ge Ge Ge Ge Ge Ge Ge Ge Ge Ge Ge Ge Ge Ge Ge Ge Ge Ge Ge Ge Ge Ge Ge Ge Ge Ge Ge Ge Ge Ge Ge Ge Ge Ge Ge Ge Ge Ge Ge Ge Ge Ge Ge Ge Ge Ge Ge Ge Ge Ge Ge Ge Ge Ge Ge Ge Ge Ge Ge Ge Ge", "lowest_form_A": [[2.01, 0.0, 1.24], [2.01, 0.0, 38.11], [6.02, -0.0, 1.24], [6.02, -0.0, 38.11], [8.03, 3.48, 1.24], [8.03, 3.48, 38.11], [10.04, -0.0, 1.24], [10.04, -0.0, 38.11], [12.04, 3.48, 1.24], [12.04, 3.48, 38.11], [14.05, 0.0, 1.24], [14.05, 0.0, 38.11], [16.06, 3.48, 1.24], [16.06, 3.48, 38.11], [2.01, 2.32, 2.07], [2.0, 2.33, 4.53], [4.01, 1.17, 5.34], [4.01, 1.18, 7.81], [2.01, 0.02, 8.63], [2.01, 0.03, 11.09], [2.02, 2.34, 11.91], [2.03, 2.34, 14.39], [3.99, 1.29, 15.48], [2.33, 0.11, 18.31], [2.05, -0.02, 20.81], [4.03, 1.11, 21.73], [4.02, 1.13, 24.18], [2.01, 2.29, 24.98], [2.01, 2.3, 27.44], [2.01, -0.02, 28.25], [2.01, -0.02, 30.71], [4.02, 1.14, 31.54], [4.02, 1.15, 34.0], [2.01, 2.31, 34.82], [2.01, 2.32, 37.28], [6.02, 2.32, 2.07], [6.02, 2.33, 4.53], [8.03, 1.17, 5.35], [8.03, 1.18, 7.82], [6.02, 0.02, 8.63], [6.02, 0.03, 11.1], [6.0, 2.34, 11.93], [5.97, 2.34, 14.41], [8.01, 1.2, 15.18], [7.93, 1.13, 17.63], [5.73, 0.14, 18.35], [6.02, -0.02, 20.83], [8.02, 1.13, 21.68], [8.03, 1.13, 24.14], [6.03, 2.29, 24.98], [6.03, 2.3, 27.44], [6.03, -0.02, 28.25], [6.03, -0.02, 30.72], [8.03, 1.15, 31.54], [8.03, 1.15, 34.0], [6.02, 2.31, 34.82], [6.02, 2.32, 37.28], [8.03, 5.8, 2.07], [8.03, 5.8, 4.53], [10.03, 4.64, 5.35], [10.03, 4.65, 7.82], [8.02, 3.49, 8.64], [8.02, 3.5, 11.1], [8.03, 5.82, 11.9], [8.04, 5.84, 14.36], [10.05, 4.67, 15.18], [10.07, 4.67, 17.63], [8.03, 3.48, 18.4], [8.04, 3.46, 20.87], [10.06, 4.62, 21.68], [10.05, 4.61, 24.14], [8.03, 5.76, 24.95], [8.03, 5.77, 27.42], [8.04, 3.46, 28.25], [8.04, 3.46, 30.71], [10.04, 4.62, 31.54], [10.04, 4.63, 34.0], [8.03, 5.78, 34.82], [8.03, 5.79, 37.28], [10.04, 2.32, 2.07], [10.03, 2.33, 4.53], [12.04, 1.18, 5.35], [12.04, 1.19, 7.82], [10.04, 0.02, 8.64], [10.04, 0.03, 11.1], [10.03, 2.35, 11.91], [10.02, 2.36, 14.36], [12.02, 1.19, 15.16], [12.07, 1.08, 17.6], [10.0, -0.04, 18.39], [10.03, -0.03, 20.86], [12.07, 1.1, 21.65], [12.06, 1.12, 24.12], [10.05, 2.29, 24.94], [10.05, 2.29, 27.42], [10.04, -0.02, 28.26], [10.04, -0.01, 30.72], [12.05, 1.14, 31.54], [12.04, 1.15, 34.0], [10.04, 2.31, 34.83], [10.04, 2.32, 37.28], [12.04, 5.8, 2.07], [12.04, 5.8, 4.53], [14.05, 4.65, 5.35], [14.04, 4.66, 7.81], [12.04, 3.51, 8.65], [12.04, 3.53, 11.12], [12.04, 5.86, 11.97], [12.04, 5.92, 14.47], [14.04, 4.68, 15.18], [14.06, 4.71, 17.63], [12.09, 3.44, 18.4], [12.06, 3.43, 20.87], [14.06, 4.61, 21.69], [14.06, 4.61, 24.15], [12.05, 5.76, 24.98], [12.05, 5.77, 27.44], [12.05, 3.45, 28.25], [12.05, 3.46, 30.72], [14.05, 4.62, 31.54], [14.05, 4.63, 34.0], [12.04, 5.78, 34.82], [12.04, 5.79, 37.28], [14.05, 2.32, 2.07], [14.05, 2.33, 4.53], [16.05, 1.17, 5.34], [16.05, 1.18, 7.8], [14.05, 0.02, 8.63], [14.04, 0.03, 11.09], [14.04, 2.35, 11.91], [14.04, 2.35, 14.37], [16.07, 1.2, 15.16], [16.01, 1.12, 17.61], [14.06, -0.34, 18.19], [14.06, -0.11, 20.75], [16.04, 1.1, 21.65], [16.05, 1.12, 24.12], [14.06, 2.29, 24.96], [14.06, 2.3, 27.43], [14.06, -0.02, 28.26], [14.05, -0.01, 30.72], [16.06, 1.14, 31.54], [16.06, 1.15, 34.0], [14.05, 2.31, 34.82], [14.05, 2.32, 37.28], [16.06, 5.8, 2.07], [16.05, 5.8, 4.53], [18.06, 4.65, 5.35], [18.06, 4.65, 7.81], [16.05, 3.5, 8.63], [16.05, 3.5, 11.09], [16.06, 5.82, 11.91], [16.04, 5.83, 14.37], [18.06, 4.68, 15.18], [18.16, 4.58, 17.63], [16.07, 3.47, 18.42], [16.07, 3.44, 20.88], [18.09, 4.6, 21.68], [18.08, 4.61, 24.14], [16.07, 5.77, 24.96], [16.07, 5.77, 27.43], [16.06, 3.45, 28.25], [16.06, 3.46, 30.71], [18.07, 4.62, 31.54], [18.07, 4.63, 34.0], [16.06, 5.78, 34.82], [16.06, 5.79, 37.28]], "top_of_the_easiest_route_A": [[2.01, 0.0, 1.24], [2.01, 0.0, 38.11], [6.02, 0.0, 1.24], [6.02, 0.0, 38.11], [8.03, 3.48, 1.24], [8.03, 3.48, 38.11], [10.04, 0.0, 1.24], [10.04, 0.0, 38.11], [12.04, 3.48, 1.24], [12.04, 3.48, 38.11], [14.05, 0.0, 1.24], [14.05, 0.0, 38.11], [16.06, 3.48, 1.24], [16.06, 3.48, 38.11], [2.01, 2.32, 2.07], [1.99, 2.31, 4.53], [4.0, 1.15, 5.35], [3.99, 1.14, 7.81], [1.98, -0.02, 8.63], [1.96, -0.02, 11.09], [1.98, 2.3, 11.9], [1.96, 2.27, 14.36], [3.85, 1.07, 15.39], [3.02, 0.58, 18.02], [2.18, 0.1, 20.68], [4.09, 1.2, 21.76], [4.07, 1.19, 24.2], [2.06, 2.35, 24.98], [2.05, 2.34, 27.44], [2.05, 0.02, 28.26], [2.04, 0.02, 30.72], [4.05, 1.17, 31.54], [4.03, 1.17, 34.0], [2.02, 2.32, 34.82], [2.01, 2.32, 37.28], [6.02, 2.32, 2.06], [6.01, 2.31, 4.52], [8.01, 1.15, 5.35], [8.0, 1.15, 7.81], [6.0, -0.01, 8.63], [5.98, -0.02, 11.09], [5.94, 2.28, 11.97], [5.89, 2.25, 14.47], [7.96, 1.14, 15.19], [7.93, 1.18, 17.64], [5.78, 0.08, 18.41], [6.07, 0.04, 20.88], [8.09, 1.2, 21.69], [8.08, 1.19, 24.14], [6.08, 2.35, 24.99], [6.07, 2.34, 27.44], [6.07, 0.02, 28.25], [6.06, 0.01, 30.71], [8.06, 1.18, 31.54], [8.04, 1.17, 34.0], [6.04, 2.33, 34.83], [6.02, 2.32, 37.28], [8.03, 5.79, 2.06], [8.01, 5.79, 4.52], [10.01, 4.62, 5.35], [10.0, 4.61, 7.82], [7.99, 3.46, 8.65], [7.97, 3.44, 11.13], [7.98, 5.77, 11.92], [7.99, 5.77, 14.38], [10.01, 4.61, 15.19], [10.14, 4.86, 17.63], [8.1, 3.57, 18.39], [8.1, 3.53, 20.86], [10.12, 4.73, 21.62], [10.1, 4.69, 24.11], [8.09, 5.82, 24.96], [8.07, 5.82, 27.43], [8.07, 3.5, 28.26], [8.06, 3.49, 30.72], [10.07, 4.65, 31.54], [10.05, 4.64, 34.01], [8.04, 5.8, 34.83], [8.03, 5.8, 37.28], [10.03, 2.32, 2.07], [10.02, 2.31, 4.53], [12.03, 1.15, 5.35], [12.02, 1.15, 7.81], [10.01, -0.01, 8.63], [10.0, -0.02, 11.09], [9.99, 2.3, 11.92], [9.98, 2.29, 14.38], [12.0, 1.12, 15.18], [12.01, 1.13, 17.63], [9.98, -0.04, 18.4], [10.08, 0.03, 20.87], [12.1, 1.18, 21.7], [12.09, 1.18, 24.16], [10.09, 2.36, 24.95], [10.08, 2.35, 27.42], [10.07, 0.03, 28.25], [10.06, 0.02, 30.72], [12.07, 1.17, 31.54], [12.06, 1.17, 34.0], [10.05, 2.33, 34.83], [10.04, 2.32, 37.28], [12.04, 5.79, 2.07], [12.02, 5.78, 4.53], [14.03, 4.63, 5.35], [14.02, 4.62, 7.81], [12.01, 3.46, 8.63], [12.0, 3.46, 11.1], [12.01, 5.78, 11.9], [11.99, 5.78, 14.36], [14.0, 4.62, 15.18], [14.11, 4.68, 17.64], [12.09, 3.49, 18.4], [12.12, 3.49, 20.87], [14.12, 4.67, 21.7], [14.11, 4.66, 24.15], [12.1, 5.82, 24.98], [12.09, 5.81, 27.44], [12.08, 3.49, 28.26], [12.07, 3.49, 30.72], [14.08, 4.65, 31.54], [14.07, 4.64, 34.0], [12.06, 5.8, 34.83], [12.04, 5.8, 37.28], [14.05, 2.32, 2.07], [14.04, 2.31, 4.53], [16.04, 1.15, 5.35], [16.03, 1.14, 7.81], [14.02, -0.02, 8.63], [14.01, -0.02, 11.09], [14.01, 2.3, 11.92], [14.01, 2.29, 14.37], [16.01, 1.12, 15.19], [15.99, 1.08, 17.65], [13.95, -0.23, 18.42], [14.11, 0.02, 20.88], [16.12, 1.19, 21.69], [16.11, 1.18, 24.15], [14.1, 2.34, 24.98], [14.09, 2.34, 27.44], [14.09, 0.02, 28.26], [14.08, 0.02, 30.72], [16.09, 1.18, 31.54], [16.07, 1.17, 34.0], [14.06, 2.33, 34.83], [14.05, 2.32, 37.28], [16.06, 5.79, 2.07], [16.04, 5.79, 4.53], [18.05, 4.63, 5.34], [18.04, 4.62, 7.81], [16.03, 3.46, 8.63], [16.02, 3.46, 11.09], [16.02, 5.78, 11.91], [16.0, 5.77, 14.37], [18.01, 4.62, 15.19], [18.31, 4.56, 17.64], [16.16, 3.46, 18.41], [16.13, 3.51, 20.88], [18.19, 4.65, 21.62], [18.15, 4.65, 24.11], [16.13, 5.82, 24.94], [16.11, 5.81, 27.42], [16.1, 3.5, 28.25], [16.09, 3.49, 30.71], [18.09, 4.65, 31.54], [18.08, 4.64, 34.0], [16.07, 5.8, 34.83], [16.06, 5.8, 37.28]]}, "notes_on_the_results": {"doubts": ["For the Ge vacancy, at the boundary: in DD-PBE0 and PBEsol, its lowest form has a filled level above the crystal's conduction edge, so the defect's own charge there may not be the cell's.", "For the Ge vacancy, at the boundary: in DD-PBE0, its highest point along [1-10] has a filled level above the crystal's conduction edge, so the defect's own charge there may not be the cell's.", "For the Ge vacancy, at the boundary: in DD-PBE0, the program doubts its electronic state at its highest point along [1-10].", "For the Ge vacancy, at the boundary: in DD-PBE0, its highest point along [11-2] has a filled level above the crystal's conduction edge, so the defect's own charge there may not be the cell's.", "For the Ge vacancy, at the boundary: in DD-PBE0, the program doubts its electronic state at its highest point along [11-2].", "For the Ge interstitial, at the boundary: in r²SCAN, HSE06, DD-PBE0 and PBEsol, its highest point along [1-10] has a filled level above the crystal's conduction edge, so the defect's own charge there may not be the cell's.", "For the Ge interstitial, at the boundary: in DD-PBE0, the program doubts its electronic state at its highest point along [1-10].", "For the Ge interstitial, at the boundary: in r²SCAN, HSE06, DD-PBE0 and PBEsol, its highest point along [11-2] has a filled level above the crystal's conduction edge, so the defect's own charge there may not be the cell's.", "For the Ge interstitial, at the boundary: in DD-PBE0, the program doubts its electronic state at its highest point along [11-2]."]}, "run_times": ["search for forms and paths on the learned potential PET-MAD, 2 runs (167 to 169 atoms): 175 to 984 s each on 16 vCPUs (Intel Xeon).", "r²SCAN relaxations of forms, paths and saddles in the DFT code, 37 runs (167 to 217 atoms): 91 to 6,239 s each on 16 vCPUs (AMD EPYC, AMD EPYC 9755, Intel Xeon, Intel Xeon 6975P-C, Intel Xeon Platinum 8488C).", "search for forms and paths on the learned potential PET-MAD, 22 runs (167 to 217 atoms): 2 to 5,568 s each on 8 vCPUs (AMD EPYC, Intel Xeon).", "r²SCAN single point, with a search for lower electronic states, in the DFT code, 17 runs (167 to 217 atoms): 24 to 87 s each on one H100.", "HSE06 stresses of the perfect crystal, for its lattice, in the DFT code (2 atoms): 14 s on 16 vCPUs (AMD EPYC).", "HSE06 single point, with a search for lower electronic states, in the DFT code, 12 runs (167 to 217 atoms): 59 to 232 s each on one H100.", "r²SCAN electronic permittivity of the perfect crystal (2 atoms): 6 s on 16 vCPUs (AMD EPYC).", "DD-PBE0 stresses of the perfect crystal, for its lattice, in the DFT code (2 atoms): 16 s on 16 vCPUs (AMD EPYC).", "DD-PBE0 single point, with a search for lower electronic states, in the DFT code, 12 runs (167 to 217 atoms): 64 to 131 s each on one H100.", "PBEsol stresses of the perfect crystal, for its lattice, in the DFT code (2 atoms): 4 s on 16 vCPUs (AMD EPYC).", "PBEsol single point, with a search for lower electronic states, in the DFT code, 11 runs (167 to 217 atoms): 15 to 36 s each on one H100.", "r²SCAN band edges of the perfect crystal (2 atoms): 3 s on 16 vCPUs (AMD EPYC).", "HSE06 band edges of the perfect crystal (2 atoms): 5 s on 16 vCPUs (AMD EPYC).", "DD-PBE0 band edges of the perfect crystal (2 atoms): 6 s on 16 vCPUs (AMD EPYC).", "PBEsol band edges of the perfect crystal (2 atoms): 4 s on 16 vCPUs (AMD EPYC).", "r²SCAN single point, with a search for lower electronic states, in the DFT code (216 atoms): 516 s on 32 vCPUs (Intel Xeon).", "PBEsol single point, with a search for lower electronic states, in the DFT code (216 atoms): 1,852 s on 16 vCPUs (Intel Xeon)."]}